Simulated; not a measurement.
{"formula": "VO(SO4)", "space_group": "P-1", "property": "relaxed structure and formation energy", "method": {"name": "r²SCAN+U (U = 1 eV on V)", "program": "dft", "known_error": "On oxides and halides with a U in our tests, it missed measured formation enthalpies by 0.03 eV per atom and volumes by 1% on average. Its competing phases and elements may have used any of our builds. Put on one zero, their energies agreed within 0.13 meV per atom in nine of ten, but about one magnetic run in fifty ended in another state."}, "notes": ["A learned potential took the relaxation's first steps, and DFT finished it. No distortion of lower symmetry was looked for, except any that an order of spins or orbitals brings, so the crystal may be unstable against one.", "The hull is built from a list of measured and predicted phases of these elements, in the same method. Most of those were relaxed by a learned potential and then loosely by DFT, which in a few left the potential's cell as it was.", "The energies of the metals with a U, and of O₂, F₂ and Cl₂, each have a shift that is fitted to measured formation enthalpies.", "A label such as V1 counts that element's sites, in the structure's order.", "The formation energy is relative to V's fitted energy, orthorhombic S₈ and O₂'s fitted energy.", "In our tests on six oxides and oxyhalides of Ti or V with one d electron, the gap in r²SCAN with a U was 0.1 to 0.7 eV too narrow in three, but about 0.8 too wide in the three whose measured gaps are only 0.1 to 0.2 eV.", "r²SCAN+U can choose the wrong magnetic order, or give one to a crystal that really has none.", "A U can give moments to a compound with one d electron that really has none, as it does the metal SrVO₃, and VO₂, whose ions really pair.", "With a U, an order of the d orbitals can distort a crystal far more than it really does."], "caution": "Some of these results are doubtful; see the notes after them.", "values": {"formation_energy_eV_per_atom": -1.908, "energy_above_hull_meV_per_atom": 20, "band_gap_eV": 1.11, "gap_is_direct": true, "least_direct_gap_eV": 1.11, "density_g_per_cm3": 3.02, "volume_Å3_per_atom": 12.8, "magnetic_order": "ferromagnetic", "kind_of_order_is_decided_in_this_method": true, "net_moment_μB_per_formula_unit": 1.0, "dimensions_of_bonding": 3, "is_polar": false, "nearest_neighbours_Å": {"S–O": 1.45, "V–O": 1.63}, "neighbours": {"V1, V3, V5 and V6": "6 O (1 at 1.63 and 5 at 1.93 to 2.10 Å) [VO₆ octahedron, uneven bonds, angles 82 to 100°]", "V2 and V8": "6 O (2 at 1.64 to 1.76 and 4 at 1.98 to 2.12 Å, the nearest two 97 to 100° apart) [VO₆ octahedron, uneven bonds, angles 78 to 100°]", "V4 and V7": "6 O at 1.74 to 2.06 Å [VO₆ octahedron, uneven bonds, angles 82 to 102°]", "S1, S2, S3, S4, S5, S6, S7 and S8": "4 O at 1.45 to 1.49 Å", "O1, O2, O3 and O4": "2 V at 1.74 to 1.76 Å (180° apart)", "O5, O6, O7, O40, O41 and O42": "2 V (1 at 1.63 to 1.64 and 1 at 1.92 to 1.96 Å) (167 to 173° apart)", "O8, O9, O10, O11, O12, O13, O14, O15, O16, O17, O18, O19, O20, O21, O22, O23, O24, O25, O26, O27, O28, O29, O30, O31, O32, O33, O34, O35, O36, O37, O38 and O39": "1 S at 1.45 to 1.49 Å and 1 V at 1.94 to 2.12 Å (S–O–V 135 to 174°)"}, "shortest_distances_of_other_pairs_Å": {"V–V": 3.48}, "lowest_mixture_of_other_formulas": [{"formula": "V2(SO4)3", "space_group": "P2_1/c", "share_of_atoms": 0.607, "formation_energy_eV_per_atom": -1.86, "structure_is_from": "the Materials Project"}, {"formula": "V2O3(SO4)2", "space_group": "P2_1/c", "share_of_atoms": 0.268, "formation_energy_eV_per_atom": -1.835, "structure_is_from": "the Materials Project"}, {"formula": "V2O5", "space_group": "P4/n", "share_of_atoms": 0.125, "formation_energy_eV_per_atom": -2.296, "structure_is_from": "our own calculations"}], "energy_above_that_mixture_meV_per_atom": 0}, "measured": ["Measured on VOSO4 (α, P4/n): density 3.36 g/cm³ (powder, X-ray density).", "Measured on VOSO4 (phase not stated): formation enthalpy -312.5 kcal/mol (298 K).", "Measured on VSO5 (Pnma): volume 11.72 Å³/atom (diffraction).", "Measured on VSO5 (Pnma): volume 11.70 Å³/atom (292 K, diffraction)."], "structure": {"cell": {"a": 12.054, "b": 12.074, "c": 12.094, "alpha": 64.25, "beta": 68.51, "gamma": 69.09}, "sites": [["V", "2i", 0.0445, 0.2138, 0.3819], ["V", "2i", 0.0512, 0.4662, 0.6328], ["V", "2i", 0.0635, 0.7134, 0.8862], ["V", "2i", 0.0646, 0.972, 0.1197], ["V", "2i", 0.4317, 0.7363, 0.4097], ["V", "2i", 0.4411, 0.2486, 0.9127], ["V", "2i", 0.4433, 0.4895, 0.158], ["V", "2i", 0.4509, 0.0037, 0.6534], ["S", "2i", 0.1488, 0.1547, 0.6412], ["S", "2i", 0.1517, 0.4135, 0.8867], ["S", "2i", 0.1604, 0.9209, 0.3751], ["S", "2i", 0.1615, 0.6555, 0.1369], ["S", "2i", 0.3359, 0.2283, 0.2199], ["S", "2i", 0.3386, 0.4919, 0.4605], ["S", "2i", 0.3465, 0.743, 0.7115], ["S", "2i", 0.353, 0.9813, 0.9576], ["O", "1a", 0, 0, 0], ["O", "1e", 0.5, 0.5, 0], ["O", "1f", 0.5, 0, 0.5], ["O", "1g", 0, 0.5, 0.5], ["O", "2i", 0.0075, 0.148, 0.1006], ["O", "2i", 0.0167, 0.7643, 0.7284], ["O", "2i", 0.0189, 0.6122, 0.6264], ["O", "2i", 0.0756, 0.3712, 0.0188], ["O", "2i", 0.0805, 0.057, 0.738], ["O", "2i", 0.0987, 0.8187, 0.4678], ["O", "2i", 0.1009, 0.4007, 0.8009], ["O", "2i", 0.1037, 0.2678, 0.6757], ["O", "2i", 0.1124, 0.5669, 0.2632], ["O", "2i", 0.1148, 0.0283, 0.4198], ["O", "2i", 0.1219, 0.7842, 0.1382], ["O", "2i", 0.1238, 0.6418, 0.0419], ["O", "2i", 0.1342, 0.1848, 0.5156], ["O", "2i", 0.1417, 0.9574, 0.2498], ["O", "2i", 0.1585, 0.5442, 0.8511], ["O", "2i", 0.201, 0.2579, 0.2609], ["O", "2i", 0.2178, 0.0186, 0.9955], ["O", "2i", 0.2219, 0.7648, 0.7928], ["O", "2i", 0.2301, 0.443, 0.5471], ["O", "2i", 0.2761, 0.3311, 0.8805], ["O", "2i", 0.2788, 0.0986, 0.6413], ["O", "2i", 0.2932, 0.878, 0.3622], ["O", "2i", 0.296, 0.6186, 0.1088], ["O", "2i", 0.325, 0.6149, 0.4678], ["O", "2i", 0.3408, 0.7525, 0.5888], ["O", "2i", 0.3476, 0.5055, 0.3311], ["O", "2i", 0.3731, 0.204, 0.1003], ["O", "2i", 0.3777, 0.3355, 0.2038], ["O", "2i", 0.385, 0.1123, 0.3175], ["O", "2i", 0.3896, 0.9479, 0.8436], ["O", "2i", 0.395, 0.8693, 0.0624], ["O", "2i", 0.4038, 0.086, 0.9307], ["O", "2i", 0.4072, 0.8338, 0.6989], ["O", "2i", 0.4144, 0.6124, 0.7749], ["O", "2i", 0.4491, 0.402, 0.4987], ["O", "2i", 0.4852, 0.3725, 0.8866], ["O", "2i", 0.4898, 0.132, 0.6263], ["O", "2i", 0.4963, 0.7277, 0.2685]], "relaxed_in": "r²SCAN+U (U = 1 eV on V)", "before_relaxation": {"source": "a calculated one from the Alexandria database", "space_group": "Pnma", "cell": {"a": 11.213, "b": 5.198, "c": 6.529}, "sites": [["V", "4c", 0.0556, 0.25, 0.1611], ["S", "4c", 0.3429, 0.25, 0.9755], ["O", "4a", 0, 0, 0], ["O", "4c", 0.2124, 0.25, 0.9991], ["O", "4c", 0.3981, 0.25, 0.1813], ["O", "8d", 0.1217, 0.5158, 0.3619]]}}, "notes_on_the_results": {"notes": ["The crystal's relaxation began in space group Pnma with 28 atoms in the primitive cell, and didn't keep that symmetry.", "Through its 6 O, each V shares corners with 2 V (V–O–V 167 to 180°) and 4 S. Through its 4 O, each S shares corners with 4 V.", "The crystal lies 20 meV per atom above another structure of this formula, a measured one (COD 1557985) in space group Pnma. That structure has a formation energy of −1.928 eV per atom and 11.8 Å³ per atom, and is listed with 28 atoms in its primitive cell. On its own mesh of k-points, that structure's gap is 1.8 eV in r²SCAN+U (a full calculation may find another magnetic order, and a gap that differs by about 1 eV).", "The V₂O₅ in the mixture lies 11 meV per atom below a measured form, which is in space group Pmmn (COD 2020756).", "Occupations of the d shells' natural orbitals, out of 1 for each spin, with U = 1 eV on V: V4, majority 0.96, 0.64, 0.29, 0.22 × 2 and minority 0.25, 0.21, 0.15, 0.12, 0.08; V3, majority 0.95, 0.36, 0.34, 0.31, 0.22 and minority 0.29, 0.21, 0.19, 0.18, 0.08; V2, majority 0.70, 0.38, 0.34, 0.31, 0.26 and minority 0.32, 0.26, 0.23, 0.21, 0.13; V1, majority 0.94, 0.37, 0.32, 0.30, 0.22 and minority 0.30, 0.22, 0.20, 0.19, 0.08. Other sites are left out.", "The electrons with a U may settle in several states, and this is the lowest that a search found in this cell. The orbitals with a U have less symmetry than the starting structure, and the atoms were free to follow.", "The band gap is direct, at a point near k = (0.27, 0.26, 0.55). Both edges of the gap belong to the majority spin. The conduction bands are as low at the zone-boundary point k = (0.5, 0, 0.5), to within 0.01 eV. Here k is in the reciprocal axes of the conventional cell."]}, "run_times": {"relaxation_and_ground_state": ["The learned potential PET-OMat, first guess at the structure, which DFT may not use (28 atoms): 18 s on 4 vCPUs (Intel Xeon).", "r²SCAN+U single point, 9 runs (28 atoms): from 12 s (36 k-points, light settings) to 33 s (24 k-points, spin-polarised) on 4 vCPUs, summing to 3.7 min.", "r²SCAN+U single point, 36 runs (spin-polarised): from 8 s (28 atoms, 48 k-points, light settings) to 6.5 min (112 atoms, 16 k-points, light settings) on 16 vCPUs, summing to 37 min.", "r²SCAN+U search for the lowest filling of the orbitals, 2 runs (28 atoms, 8 k-points, spin-polarised, light settings): 4.8 to 5.6 min each on 4 vCPUs (Intel Xeon).", "r²SCAN+U search for the lowest filling of the orbitals (112 atoms, 4 k-points, spin-polarised, light settings): 78 s on 16 vCPUs (AMD EPYC).", "r²SCAN+U relaxation, 8 runs (spin-polarised): from 19 s (28 atoms, 48 k-points, 6 steps) to 21 min (112 atoms, 18 k-points, 21 steps) on 16 vCPUs (AMD EPYC), summing to 33 min.", "r²SCAN+U single point, 3 runs (spin-polarised, light settings): from 93 s (56 atoms, 32 k-points) to 5.0 min (28 atoms, 48 k-points) on 16 vCPUs (AMD EPYC), summing to 11 min.", "r²SCAN+U relaxation, with its SCF unconverged (28 atoms, 48 k-points, spin-polarised): 3.1 min on 16 vCPUs (AMD EPYC).", "r²SCAN+U relaxation (28 atoms, 48 k-points, spin-polarised, 16 steps): 31 min on 16 vCPUs (AMD EPYC).", "r²SCAN+U single point with band energies, 2 runs (112 atoms, 3×3×3 k-mesh, spin-polarised): 4.4 min (bands at 39 k-points) and 5.5 min (bands at 55 k-points) on 16 vCPUs (AMD EPYC).", "Together these used 35 vCPU-hours."]}}